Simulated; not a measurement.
{"formula": "La6Sb3AsS2", "space_group": "C2/m", "property": "Bader charges", "method": {"name": "r²SCAN+rVV10, with Bader's analysis of the density", "program": "our DFT code", "known_error": "In our tests on over 100 crystals, our DFT code's and VASP's mean charges of an element differed by 0.01 e in the median, and by about 0.3 e at most, in perchlorates, where our DFT code's match a calculation with all the electrons."}, "notes": ["A Bader charge is not an oxidation state: in a salt it's usually smaller, and in an alloy it also counts how the atoms share the space.", "Our own script averages the atoms' charges, and gives any maximum of the density on a bond between two like atoms of a non-metal or metalloid to those atoms.", "Electrons between the atoms, as in an electride, count as an atom's unless the density has a maximum there.", "The values leave out spin–orbit coupling."], "structure": {"cell": {"a": 19.272, "b": 4.431, "c": 8.833, "beta": 103.16}, "sites": [["La", "4i", 0.1631, 0, 0.5916], ["La", "4i", 0.1703, 0, 0.0729], ["La", "4i", 0.496, 0, 0.2584], ["Sb", "2a", 0, 0, 0], ["Sb", "4i", 0.3331, 0, 0.6686], ["As", "2c", 0, 0, 0.5], ["S", "4i", 0.3323, 0, 0.1655]], "relaxed_in": "r²SCAN+rVV10", "starting_structure": "a calculated one from the Alexandria database"}, "values": {"mean_charges_e": {"La": 1.6, "Sb": -1.63, "As": -1.75, "S": -1.49}, "mean_basin_volumes_Å3": {"La": 23.7, "Sb": 42.2, "As": 35.7, "S": 31.2}}, "ground_state": {"method": "r²SCAN+rVV10", "program": "our DFT code", "energy_above_hull_meV_per_atom": 34, "magnetic_order": "none"}, "run_times": {"this_property": ["Our DFT code, r²SCAN+rVV10 single point with Bader charges (12 atoms, 288 k-points): 28 s on 16 vCPUs (AMD EPYC)."]}}